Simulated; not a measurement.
{"material": "amorphous SiO₂/largely crystalline HfO₂ with an oxide layer of 75% Ce and 25% Ga", "family": "dipole layers between amorphous silica and largely crystalline hafnia", "design": {"dopant": "Ce", "codopant": "Ga", "share": 25}, "added_cations_1e14_per_cm2": {"Ce": 5.44, "Ga": 1.81}, "method": "Learned potentials made this structure. NEP89 quenched the two films, and PET-MAD relaxed them, and then, with every mass set to 25 u, melted the middle of the stack at 5000 K, held it at 3200 K for 4.5 ps, cooled it to 1400 K in 9 ps and then to 100 K, and relaxed it. r²SCAN at 500 eV (PAW, Γ point, dipole correction) then relaxed it for up to 12 steps, towards 0.12 eV/Å. Atoms tagged 0 stayed where the potentials put them, and those tagged 2 moved as one body. The undoped stacks' and crystalline oxides' values were calculated beforehand in the DFT code, with the same PAW files. A threshold shift is the vacuum step of a blank, which is the same stack with a layer of HfO₂, less this stack's.", "check_against_measurements": "This method missed its check: for six elements, differences between mean shifts were 0.32 V off, where 0.25 was allowed and predicting no change gives 0.44. That supports a large change's direction, and not its size. The other quantities are unchecked. No measured shift was compared for Ce. No measured shift was compared for Ga.", "limits": "There is no silicon channel, gate metal or fixed charge, and the layer was put at the interface by hand. The potentials have no explicit long-range electrostatics. PET-MAD's energies favour large dipoles more than r²SCAN's do, so it probably exaggerates differences between layers. The slab's free faces can set its gap. The melt's height is fixed by an assumed volume for each oxide, which the added thickness mostly repeats.", "note": "This is one small glass. Its step scatters from glass to glass by 0.6 to 1.2 V, depending on the layer, so only the mean of many is a prediction. A state's shares are as the DFT code divides it among the atoms, and another division would give other shares.", "zero_of_the_shifts": "The blank only adds HfO₂ to HfO₂, which should shift nothing, yet its vacuum step lies 0.26 ± 0.05 V from that of the stack with no layer, for an unknown cause. So the zero of these shifts is unsure by about that much, and those from the blank were mostly more negative than the measured ones.", "threshold_shift_of_all_cells_V": {"mean": -0.463, "standard_error": 0.065, "cells": 123, "mean_from_the_stack_with_no_layer": -0.201}, "r2SCAN": {"vacuum_step_hafnia_less_silica_eV": -0.97, "slab_gap_eV": 0.97, "highest_filled_state_shares": {"O": 0.96, "Si": 0.0, "Hf": 0.04, "Ce": 0.0, "Ga": 0.0}, "lowest_empty_state_shares": {"O": 0.03, "Si": 0.0, "Hf": 0.0, "Ce": 0.97, "Ga": 0.0}, "threshold_shift_V": -0.925, "largest_force_left_eV_per_angstrom": 0.183, "dopants": {"Ce": {"effective_coordination_number": 4.88, "oxygen_bond_angstrom": 2.214, "share_of_its_oxygens_on_Si": 0.59, "share_of_its_oxygens_on_Hf": 0.45}, "Ga": {"effective_coordination_number": 3.84, "oxygen_bond_angstrom": 1.831, "share_of_its_oxygens_on_Si": 0.25, "share_of_its_oxygens_on_Hf": 0.62}}, "Si_O_Si_bridges": 37, "oxygens_on_one_Si": 22, "O_O_bonds": 0}, "structure_from_the_learned_potentials": {"cell_angstrom": [10.5, 10.5, 29.0], "elements": "O O O O Si Si O Si Si Si Si O O Si O O O O Si O O O Si O O O Si Si O Si Si Si Si O O O O Si O O O Si O Si O O O O Si O O O O O O Si Si O Si O O O O O Si O O O O Si O O Hf O O O O O O O O O O O O O O Hf O Hf O Hf O O Hf O O O O O Hf Hf O Hf O O O O O Hf O Hf Hf Hf O Hf O Hf O Hf O O O O O O Hf Hf Hf O Hf O O O Hf Hf Hf O O O O Hf Hf O O O O O Ce Ce Ce O O O O O Ga O O O Ce O O Ga Ce Ce O", "tags": "11100110101111110100100100100100010101110111101110000011010011101010010111211112112221122211221212112121222222211222121212121112221211212112111211111111111111111111111", "positions_angstrom": [[1.328, 3.818, 10.736], [4.408, 6.258, 15.783], [6.417, 2.861, 12.856], [1.158, 9.436, 7.132], [10.282, 9.322, 7.939], [8.287, 6.638, 11.666], [1.81, 5.58, 16.154], [3.871, 9.848, 6.447], [0.298, 2.025, 13.368], [7.702, 5.45, 6.398], [3.377, 0.411, 9.314], [4.855, 7.192, 10.831], [0.867, 6.585, 10.049], [10.06, 5.13, 13.472], [3.685, 0.56, 14.108], [3.584, 10.07, 10.658], [6.388, 6.367, 6.199], [1.189, 8.743, 11.741], [8.786, 3.986, 8.791], [4.925, 8.612, 6.277], [10.22, 4.608, 8.973], [4.45, 1.598, 8.768], [5.206, 7.167, 6.96], [9.742, 1.049, 12.656], [5.641, 7.363, 8.525], [8.546, 9.056, 5.359], [6.259, 3.219, 14.388], [4.771, 2.083, 7.255], [7.656, 3.997, 5.664], [1.093, 5.011, 9.658], [1.164, 9.407, 5.521], [3.706, 4.853, 7.855], [9.131, 0.048, 5.762], [4.597, 4.918, 9.308], [3.899, 6.18, 6.919], [7.903, 3.468, 10.028], [9.299, 10.493, 7.391], [4.389, 5.633, 10.811], [3.767, 2.878, 11.182], [9.642, 5.622, 14.95], [9.624, 7.906, 7.478], [0.381, 8.007, 10.583], [3.024, 7.353, 13.779], [7.957, 8.151, 16.456], [6.656, 9.017, 10.492], [0.422, 7.996, 5.112], [2.101, 1.414, 9.718], [7.384, 6.509, 10.338], [6.189, 7.577, 9.995], [3.931, 3.467, 7.023], [6.352, 2.299, 7.123], [4.395, 0.877, 6.212], [0.125, 0.099, 5.055], [2.744, 9.601, 5.262], [7.471, 7.292, 12.899], [2.229, 2.481, 10.999], [9.46, 7.758, 5.842], [9.416, 7.777, 11.321], [7.792, 2.586, 6.469], [8.871, 6.288, 5.622], [5.424, 5.036, 11.888], [6.852, 7.14, 15.853], [8.986, 5.322, 12.251], [8.246, 1.367, 5.479], [6.214, 9.861, 11.85], [8.867, 2.793, 7.68], [7.513, 10.041, 12.799], [2.251, 5.004, 8.554], [7.91, 5.144, 8.004], [2.431, 5.986, 13.005], [3.472, 9.816, 8.034], [0.08, 9.184, 9.498], [3.786, 0.908, 16.073], [0.298, 6.206, 18.865], [1.534, 9.418, 23.942], [8.608, 5.846, 20.296], [0.308, 1.684, 14.972], [10.478, 3.598, 13.371], [3.206, 6.006, 20.265], [6.777, 5.919, 23.945], [6.914, 3.871, 17.384], [0.831, 9.59, 14.164], [1.849, 7.667, 22.125], [9.592, 9.422, 23.892], [9.588, 5.926, 23.9], [8.679, 2.774, 20.285], [0.903, 7.937, 16.676], [5.629, 0.67, 23.514], [4.379, 4.177, 21.932], [8.221, 5.923, 22.423], [0.471, 8.841, 19.532], [9.457, 7.624, 19.702], [4.379, 0.67, 21.927], [7.105, 4.172, 22.129], [3.662, 4.209, 19.537], [7.104, 0.671, 22.129], [2.49, 2.514, 16.233], [4.335, 5.93, 23.89], [3.184, 7.752, 18.061], [6.036, 1.515, 19.647], [5.633, 4.171, 23.517], [7.19, 10.37, 18.904], [7.103, 7.671, 22.132], [3.36, 4.229, 15.693], [1.852, 0.67, 22.125], [9.631, 0.671, 21.939], [9.591, 2.421, 23.894], [6.778, 9.421, 23.945], [1.85, 4.173, 22.12], [2.967, 9.419, 22.409], [4.336, 9.422, 23.882], [4.193, 0.63, 19.794], [5.923, 5.63, 17.074], [0.386, 0.669, 23.52], [9.63, 4.173, 21.94], [5.629, 7.67, 23.518], [3.054, 9.393, 20.2], [0.387, 4.17, 23.521], [0.429, 0.029, 17.277], [0.384, 7.668, 23.523], [5.461, 9.482, 19.493], [1.533, 5.916, 23.943], [5.512, 0.938, 17.037], [1.534, 2.423, 23.936], [4.844, 2.813, 15.172], [1.548, 3.507, 18.885], [1.879, 9.345, 18.332], [2.97, 5.921, 22.412], [8.219, 9.421, 22.421], [4.336, 2.422, 23.881], [7.06, 3.174, 19.288], [6.778, 2.421, 23.941], [8.856, 7.28, 17.547], [3.01, 9.478, 16.112], [8.221, 2.421, 22.42], [4.396, 7.688, 19.702], [2.968, 2.422, 22.407], [8.249, 9.258, 20.142], [3.349, 2.386, 20.326], [9.632, 7.668, 21.939], [4.159, 4.511, 17.56], [2.814, 7.503, 15.989], [10.4, 5.954, 16.808], [4.378, 7.669, 21.929], [2.909, 5.826, 11.452], [8.981, 8.802, 15.339], [7.331, 9.37, 17.257], [9.855, 4.109, 17.46], [2.94, 9.767, 12.754], [5.612, 6.669, 13.677], [10.366, 4.326, 19.832], [5.605, 4.366, 19.695], [2.974, 0.604, 18.173], [7.486, 2.386, 15.045], [1.663, 1.796, 12.413], [0.834, 6.061, 13.045], [0.174, 9.447, 15.837], [6.286, 4.833, 14.703], [8.114, 1.53, 18.009], [5.856, 0.799, 11.24], [9.454, 9.515, 13.037], [5.782, 6.835, 18.585], [5.156, 9.005, 12.777], [6.96, 2.006, 16.673], [5.945, 2.853, 10.878], [0.423, 2.236, 17.039], [3.108, 4.764, 13.795]]}, "structure_after_r2SCAN": {"cell_angstrom": [10.5, 10.5, 29.0], "elements": "O O O O Si Si O Si Si Si Si O O Si O O O O Si O O O Si O O O Si Si O Si Si Si Si O O O O Si O O O Si O Si O O O O Si O O O O O O Si Si O Si O O O O O Si O O O O Si O O Hf O O O O O O O O O O O O O O Hf O Hf O Hf O O Hf O O O O O Hf Hf O Hf O O O O O Hf O Hf Hf Hf O Hf O Hf O Hf O O O O O O Hf Hf Hf O Hf O O O Hf Hf Hf O O O O Hf Hf O O O O O Ce Ce Ce O O O O O Ga O O O Ce O O Ga Ce Ce O", "tags": "11100110101111110100100100100100010101110111101110000011010011101010010111211112112221122211221212112121222222211222121212121112221211212112111211111111111111111111111", "positions_angstrom": [[1.361, 3.782, 10.707], [4.84, 5.942, 15.689], [6.939, 2.921, 12.692], [1.158, 9.436, 7.132], [10.282, 9.322, 7.939], [8.447, 6.615, 11.637], [2.232, 5.284, 16.294], [3.871, 9.848, 6.447], [0.5, 1.972, 13.333], [7.702, 5.45, 6.398], [3.389, 0.397, 9.299], [4.968, 7.073, 10.876], [0.982, 6.574, 10.073], [10.24, 5.046, 13.482], [3.917, 0.515, 14.052], [3.633, 10.058, 10.632], [6.388, 6.367, 6.199], [1.304, 8.727, 11.731], [8.786, 3.986, 8.791], [4.925, 8.612, 6.277], [10.2, 4.649, 9.021], [4.45, 1.598, 8.768], [5.206, 7.167, 6.96], [9.96, 0.942, 12.665], [5.641, 7.363, 8.525], [8.546, 9.056, 5.359], [6.782, 3.194, 14.245], [4.771, 2.083, 7.255], [7.656, 3.997, 5.664], [1.109, 4.997, 9.666], [1.164, 9.407, 5.521], [3.706, 4.853, 7.855], [9.131, 0.048, 5.762], [4.63, 4.899, 9.278], [3.899, 6.18, 6.919], [7.918, 3.44, 10.015], [9.299, 10.493, 7.391], [4.475, 5.508, 10.818], [3.838, 2.911, 11.085], [9.94, 5.427, 15.027], [9.624, 7.906, 7.478], [0.498, 8.011, 10.563], [3.3, 7.095, 13.826], [8.446, 7.954, 16.476], [6.693, 8.983, 10.484], [0.422, 7.996, 5.112], [2.12, 1.393, 9.693], [7.486, 6.489, 10.343], [6.252, 7.523, 9.989], [3.931, 3.467, 7.023], [6.352, 2.299, 7.123], [4.395, 0.877, 6.212], [0.125, 0.099, 5.055], [2.744, 9.601, 5.262], [7.65, 7.255, 12.885], [2.306, 2.47, 10.95], [9.46, 7.758, 5.842], [9.532, 7.777, 11.287], [7.792, 2.586, 6.469], [8.871, 6.288, 5.622], [5.524, 4.914, 11.897], [7.295, 7.023, 15.862], [9.179, 5.334, 12.26], [8.246, 1.367, 5.479], [6.392, 9.734, 11.931], [8.867, 2.793, 7.68], [7.772, 9.903, 12.746], [2.251, 5.004, 8.554], [7.91, 5.144, 8.004], [2.61, 5.769, 13.084], [3.472, 9.816, 8.034], [0.147, 9.179, 9.487], [4.185, 0.604, 16.028], [0.934, 5.997, 18.84], [2.242, 9.197, 23.884], [9.293, 5.61, 20.266], [0.633, 1.646, 14.917], [10.574, 3.51, 13.276], [3.967, 5.766, 20.21], [7.484, 5.699, 23.887], [7.392, 3.618, 17.144], [1.204, 9.553, 14.133], [2.556, 7.447, 22.068], [10.299, 9.202, 23.835], [10.296, 5.706, 23.842], [9.361, 2.463, 20.214], [1.366, 7.677, 16.637], [6.337, 0.45, 23.456], [5.086, 3.957, 21.874], [8.928, 5.703, 22.365], [1.11, 8.635, 19.583], [10.107, 7.396, 19.686], [5.086, 0.45, 21.87], [7.812, 3.952, 22.072], [4.731, 4.037, 19.614], [7.811, 0.451, 22.071], [2.919, 2.206, 16.258], [5.042, 5.709, 23.833], [3.722, 7.553, 18.042], [6.701, 1.394, 19.418], [6.34, 3.951, 23.459], [7.874, 10.194, 18.918], [7.81, 7.451, 22.074], [3.74, 3.91, 15.712], [2.56, 0.45, 22.067], [10.339, 0.451, 21.881], [10.298, 2.201, 23.836], [7.485, 9.201, 23.887], [2.557, 3.953, 22.062], [3.674, 9.199, 22.351], [5.043, 9.202, 23.824], [4.862, 0.448, 19.728], [6.436, 5.388, 16.87], [1.094, 0.449, 23.462], [10.338, 3.953, 21.882], [6.336, 7.45, 23.46], [3.728, 9.204, 20.16], [1.094, 3.95, 23.463], [1.026, -0.237, 17.233], [1.092, 7.448, 23.466], [6.155, 9.308, 19.463], [2.241, 5.696, 23.886], [6.005, 0.708, 16.698], [2.241, 2.203, 23.879], [5.344, 2.868, 15.004], [1.604, 2.583, 18.785], [2.459, 9.146, 18.346], [3.677, 5.701, 22.354], [8.926, 9.201, 22.364], [5.044, 2.202, 23.824], [7.924, 2.973, 19.015], [7.485, 2.201, 23.883], [9.359, 7.09, 17.569], [3.507, 9.16, 15.975], [8.929, 2.201, 22.362], [5.027, 7.503, 19.624], [3.676, 2.202, 22.349], [8.924, 9.051, 20.11], [4.028, 2.246, 20.206], [10.339, 7.448, 21.881], [4.707, 4.222, 17.578], [3.263, 7.193, 16.037], [10.827, 5.715, 16.841], [5.086, 7.449, 21.872], [3.026, 5.682, 11.508], [9.46, 8.59, 15.339], [7.907, 9.221, 17.272], [10.152, 3.968, 17.67], [3.168, 9.668, 12.756], [5.835, 6.525, 13.582], [11.045, 4.086, 19.822], [6.616, 4.228, 19.689], [3.669, 0.293, 18.12], [7.969, 2.264, 14.851], [1.837, 1.764, 12.373], [1.021, 5.984, 13.103], [0.682, 9.182, 15.81], [6.886, 4.805, 14.565], [8.745, 1.329, 17.733], [5.82, 0.676, 11.563], [9.731, 9.432, 13.078], [6.267, 6.565, 18.445], [5.384, 8.815, 12.864], [7.435, 1.762, 16.454], [6.034, 2.689, 10.886], [0.668, 1.956, 17.033], [3.166, 4.486, 13.867]]}, "run_times": ["melt and quench of 2 cells with the learned potential PET-MAD, 64 runs (167 atoms): 2,063 to 5,001 s each on 4 vCPUs (AMD EPYC, Intel Xeon).", "r²SCAN relaxation, 128 runs (167 atoms): 434 to 13,799 s each on 16 vCPUs (AMD EPYC, Intel Xeon).", "HSE06 single point, 4 runs (167 atoms): 563 to 1,136 s each on 16 vCPUs (AMD EPYC, Intel Xeon)."]}